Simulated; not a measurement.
{"formula": "MoO3", "space_group": "P6_3", "property": "electric field gradients and quadrupole couplings", "method": {"name": "r²SCAN", "program": "dft", "known_error": "In our tests on 74 crystals, 83 quadrupole couplings of various elements lay typically 10% from the measured ones, and within 25% four times in five, though small ones can be far off."}, "notes": ["The gradients are for atoms at rest. Vzz is the tensor's principal value of largest size. A coupling is the size of eQVzz/h, for the isotope's tabulated quadrupole moment Q (Stone, IAEA, INDC(NDS)-0833, 2021).", "The remaining notes are on the crystal's structure and ground state.", "The gap in r²SCAN is typically 20 to 30% too narrow, by our tests."], "caution": "The crystal's structure or ground state is in some doubt; see the notes after the results.", "values": {"sites": {"Mo": {"Vzz_1e21_V_per_m2": -0.24, "asymmetry": 0.0, "isotope": "95Mo", "quadrupole_coupling_size_MHz": 0.127, "highest_NQR_line_MHz": 0.038}, "O": {"Vzz_1e21_V_per_m2": 3.03, "asymmetry": 0.29, "Vzz_axis": "at 35° to its shortest bond (to Mo)", "isotope": "17O", "quadrupole_coupling_size_MHz": 1.88, "highest_NQR_line_MHz": 0.555}}}, "structure": {"cell": {"a": 4.937, "c": 4.629}, "sites": [["Mo", "2b", "1/3", "2/3", 0], ["O", "6c", 0.0007, 0.3733, 0.8224]], "relaxed_in": "r²SCAN", "starting_structure": "a calculated one from the Alexandria database"}, "ground_state": {"method": "r²SCAN", "program": "dft", "energy_above_hull_meV_per_atom": 52, "magnetic_order": "none"}, "notes_on_the_results": {"notes": ["By Löwdin's projections, O's p orbital along the axis of Vzz holds 1.54 electrons, and the two across it 1.60 each on average. These counts move charge from anions to cations, so they compare only between sites with like neighbours, and to about 0.03 electron. In our tests an imbalance of under 0.2 electron followed the gradient poorly.", "The remaining notes are on the crystal's structure and ground state.", "The crystal lies 52 meV per atom above another structure of this formula, one from the Materials Project in space group P2_1/c.", "Another structure of this formula, a measured one (COD 9014987) in space group Pnma, lies 24 meV per atom below the crystal."]}, "run_times": {"this_property": ["r²SCAN single point with electric field gradients (8 atoms, 8×8×8 k-mesh): 8 s on 4 vCPUs (AMD EPYC).", "r²SCAN single point (8 atoms, 8×8×8 k-mesh): 10 s on 4 vCPUs (AMD EPYC).", "Together these used 72 vCPU-seconds."]}}